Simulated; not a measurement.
{"formula": "Ag2HgGeSeS3", "space_group": "Cm", "property": "band gap", "method": {"name": "HSE06, without phonons or spin–orbit coupling, but for the values that name the coupling", "program": "dft", "known_error": "In our tests on 80 compounds of Cu or Ag, HSE06 missed the measured gap by 0.35 eV on average, and was usually too narrow."}, "notes": ["The change that spin–orbit coupling makes to the gap is from HSE06 made self-consistent with it.", "The remaining notes are on the crystal's structure and ground state.", "The ground state's two gaps alone don't show whether spin–orbit coupling has inverted the bands."], "values": {"band_gap_eV": 1.04, "gap_type": "direct", "valence_top_at": "Γ", "conduction_bottom_at": "Γ", "least_direct_gap_eV": 1.04, "band_gap_with_spin_orbit_eV": 1.03, "least_direct_gap_with_spin_orbit_eV": 1.03}, "structure": {"cell": {"a": 8.126, "b": 7.98, "c": 7.122, "beta": 124.19}, "sites": [["Ag", "4b", 0, 0.2254, 0], ["Hg", "2a", 0.4699, 0, 0.4894], ["Ge", "2a", 0.9721, 0, 0.4809], ["Se", "2a", 0.3249, 0, 0.7403], ["S", "2a", 0.858, 0, 0.7019], ["S", "4b", 0.3693, 0.2762, 0.2513]], "relaxed_in": "r²SCAN", "starting_structure": "a calculated one from the Open Quantum Materials Database"}, "ground_state": {"method": "r²SCAN", "program": "dft", "energy_above_hull_meV_per_atom": 13, "band_gap_eV": 0.42, "band_gap_with_spin_orbit_eV": 0.42, "magnetic_order": "none"}, "run_times": {"this_property": ["HSE06 single point with band energies, 3 runs (8 atoms, bands at 2 k-points): from 60 s (45 k-points) to 1.8 min (75 k-points) on 16 vCPUs (Intel Xeon), summing to 4.5 min.", "HSE06+SOC single point with band energies (8 atoms, 60 k-points, bands at 1 k-point): 7.1 min on 16 vCPUs (AMD EPYC).", "Together these used 3.1 vCPU-hours."]}}